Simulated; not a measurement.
{"formula": "LiSnS2", "space_group": "R-3m", "property": "Bader charges", "method": {"name": "r²SCAN, with Bader's analysis of the density", "program": "our DFT code", "known_error": "In our tests on over 100 crystals, our DFT code's and VASP's mean charges of an element differed by 0.01 e in the median, and by about 0.3 e at most, in perchlorates, where our DFT code's match a calculation with all the electrons."}, "notes": ["A Bader charge is not an oxidation state: in a salt it's usually smaller, and in an alloy it also counts how the atoms share the space.", "Our own script averages the atoms' charges, and gives any maximum of the density on a bond between two like atoms of a non-metal or metalloid to those atoms.", "Electrons between the atoms, as in an electride, count as an atom's unless the density has a maximum there.", "The values leave out spin–orbit coupling.", "The remaining notes are on the crystal's structure and ground state.", "A real form can lie above another if it is made at high pressure or temperature. DFT can also misrank two forms, as r²SCAN puts rutile above anatase, and hcp Co above bcc."], "caution": "The crystal's structure or ground state is in some doubt; see the notes after the results.", "values": {"mean_charges_e": {"Li": 0.9, "Sn": 1.35, "S": -1.12}, "mean_basin_volumes_Å3": {"Li": 3.8, "Sn": 17.4, "S": 28.3}}, "structure": {"cell": {"a": 3.785, "c": 18.804}, "sites": [["Li", "3a", 0, 0, 0], ["Sn", "3b", 0, 0, 0.5], ["S", "6c", 0, 0, 0.2521]], "relaxed_in": "r²SCAN", "starting_structure": "a calculated one from the Materials Project"}, "ground_state": {"method": "r²SCAN", "program": "our DFT code", "energy_above_hull_meV_per_atom": 97, "magnetic_order": "none"}, "notes_on_the_results": {"notes": ["The remaining notes are on the crystal's structure and ground state.", "Another structure of this formula, one from Alexandria in space group I-42m, lies 33 meV per atom below the crystal."]}, "run_times": {"this_property": ["Our DFT code, r²SCAN single point with Bader charges (4 atoms, 2,916 k-points): 12 s on 4 vCPUs (AMD EPYC)."]}}